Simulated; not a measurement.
{"formula": "MoO3", "space_group": "P6_3/m", "property": "phonon spectrum", "method": {"name": "harmonic phonons by finite displacements in r²SCAN", "program": "The DFT code for the forces and phonopy 4.13 for the interpolation, with our own scripts for the force constants and sums", "known_error": "In our tests of r²SCAN on insulators without moments, the highest optical frequency at Γ, without any longitudinal shift, was typically 1.3% from the measured one (91 crystals) and the entropy at 298 K 1.2% (62), with nine in ten within about 6 and 4%, but one soft polar mode was 30% too low."}, "notes": ["The force constants are from frozen waves at 4 distinct wavevectors, on a superlattice that is at least 7 Å across.", "The LO–TO splitting is from Born charges and ε∞ found by perturbation theory with r²SCAN.", "The optical frequencies at Γ are without the shift of the longitudinal modes.", "The sums over the modes are given whether or not the crystal survives to each temperature, and leave out anharmonicity and thermal expansion.", "On a superlattice under 10 Å across the displacements at 0 K may be off by 5% or more.", "An instability between the calculated wavevectors could be missed, as could a weak one to a uniform strain.", "The Debye temperature is that of a Debye spectrum with the same mean frequency, and can lie far from the usual one, which rests on the sound waves.", "The dispersion's lines are in the reciprocal axes of the conventional cell, and run from Γ up to the wave that doubles the primitive cell. A point with * is interpolated, which is least sure for the lowest branches, and can make a real mode imaginary. At ζ = 0 the longitudinal modes have their shift for that direction. On a superlattice under 10 Å across, a low mode with * can be off by half or more, as one was in our test of HfVGe. Here the interpolation may well make the lowest modes too soft.", "The remaining notes are on the crystal's structure and ground state.", "In a wide-gap oxide of Ti, V, Nb, Ta, Mo or W, the gap in r²SCAN is typically 0 to 15% below the measured edge of absorption, by our tests."], "caution": "Some of these results are doubtful; see the notes after them.", "structure": {"cell": {"a": 10.745, "c": 3.692}, "sites": [["Mo", "6h", 0.1086, 0.461, 0.25], ["O", "6h", 0.0141, 0.2818, 0.25], ["O", "6h", 0.2153, 0.7155, 0.25], ["O", "6h", 0.5013, 0.422, 0.25]], "relaxed_in": "r²SCAN", "starting_structure": "a calculated one from the Open Quantum Materials Database"}, "values": {"has_imaginary_modes": false, "highest_frequency_cm-1": 1054, "optical_frequencies_at_gamma_cm-1": [44, 67, 67, 89, 89, 100, 100, 116, 127, 128, 131, 131, 157, 157, 167, 167, 169, 196, 196, 211, 211, 217, 217, 218, 223, 223, 238, 252, 252, 259, 259, 266, 267, 319, 328, 328, 329, 329, 350, 379, 379, 400, 400, 413, 417, 486, 486, 488, 495, 511, 511, 525, 525, 526, 677, 678, 678, 910, 910, 916, 923, 962, 962, 1036, 1040, 1040, 1043, 1043, 1047], "highest_longitudinal_frequency_at_gamma_cm-1": 1053, "frequencies_at_zone_boundary_cm-1": {"M": [19, 38, 49, 49, 54, 68, 79, 90, 103, 107, 117, 121, 130, 130, 131, 160, 160, 163, 167, 176, 186, 198, 210, 212, 215, 218, 223, 223, 228, 233, 252, 255, 257, 260, 266, 267, 315, 320, 326, 337, 359, 361, 379, 381, 387, 400, 418, 419, 486, 486, 486, 505, 522, 523, 525, 526, 526, 677, 677, 678, 911, 918, 921, 963, 969, 973, 1036, 1038, 1041, 1043, 1047, 1054], "L": [94, 94, 95, 95, 101, 101, 112, 112, 116, 116, 132, 132, 152, 152, 161, 161, 164, 164, 182, 182, 184, 184, 192, 192, 202, 202, 204, 204, 238, 238, 338, 338, 340, 340, 347, 347, 360, 360, 366, 366, 385, 385, 388, 388, 401, 401, 412, 412, 415, 415, 420, 420, 421, 421, 725, 725, 725, 725, 784, 784, 914, 914, 926, 926, 927, 927, 1030, 1030, 1032, 1032, 1033, 1033], "A": [96, 96, 96, 96, 104, 104, 111, 111, 111, 111, 132, 132, 157, 157, 163, 163, 163, 163, 184, 184, 184, 184, 186, 186, 204, 204, 204, 204, 239, 239, 341, 341, 341, 341, 355, 355, 357, 357, 357, 357, 390, 390, 390, 390, 395, 395, 410, 410, 418, 418, 421, 421, 421, 421, 725, 725, 725, 725, 785, 785, 914, 914, 925, 925, 925, 925, 1030, 1030, 1032, 1032, 1032, 1032]}, "dispersion_cm-1": {"(ζ, 0, 0)": {"ζ = 0": [0, 0, 0, 44, 67, 67, 89, 89, 100, 116, 118, 127, 128, 131, 131, 157, 157, 167, 169, 170, 196, 196, 211, 211, 217, 217, 219, 223, 223, 238, 252, 252, 259, 259, 266, 267, 319, 328, 328, 329, 350, 356, 379, 383, 400, 400, 413, 417, 486, 486, 488, 495, 511, 525, 525, 526, 539, 677, 678, 678, 910, 916, 923, 962, 962, 981, 1035, 1040, 1040, 1043, 1046, 1053], "ζ = 1/4*": [14, 23, 24, 46, 63, 68, 87, 91, 101, 112, 117, 123, 129, 131, 131, 158, 160, 165, 168, 172, 191, 197, 210, 211, 216, 218, 223, 223, 223, 236, 252, 253, 259, 260, 266, 267, 317, 323, 327, 335, 354, 359, 379, 382, 393, 400, 416, 418, 485, 486, 487, 501, 513, 525, 526, 526, 534, 677, 677, 678, 910, 917, 922, 962, 964, 979, 1035, 1040, 1042, 1042, 1047, 1054], "ζ = 1/2": [19, 38, 49, 49, 54, 68, 79, 90, 103, 107, 117, 121, 130, 130, 131, 160, 160, 163, 167, 176, 186, 198, 210, 212, 215, 218, 223, 223, 228, 233, 252, 255, 257, 260, 266, 267, 315, 320, 326, 337, 359, 361, 379, 381, 387, 400, 418, 419, 486, 486, 486, 505, 522, 523, 525, 526, 526, 677, 677, 678, 911, 918, 921, 963, 969, 973, 1036, 1038, 1041, 1043, 1047, 1054]}, "(ζ, ζ, 0)": {"ζ = 0": [0, 0, 0, 44, 67, 67, 89, 89, 100, 116, 118, 127, 128, 131, 131, 157, 157, 167, 169, 170, 196, 196, 211, 211, 217, 217, 219, 223, 223, 238, 252, 252, 259, 259, 266, 267, 319, 328, 328, 329, 350, 356, 379, 383, 400, 400, 413, 417, 486, 486, 488, 495, 511, 525, 525, 526, 539, 677, 678, 678, 910, 916, 923, 962, 962, 981, 1035, 1040, 1040, 1043, 1046, 1053], "ζ = 1/3*": [42, 42, 47, 47, 49, 68, 70, 103, 103, 103, 118, 118, 130, 130, 131, 159, 162, 162, 165, 181, 181, 200, 210, 213, 213, 218, 223, 223, 231, 231, 252, 256, 256, 260, 267, 267, 318, 321, 321, 344, 359, 359, 378, 383, 383, 400, 419, 419, 485, 486, 486, 515, 515, 521, 525, 526, 526, 677, 677, 678, 916, 919, 919, 965, 965, 970, 1037, 1037, 1041, 1046, 1046, 1054], "ζ = 1/2": [19, 38, 49, 49, 54, 68, 79, 90, 103, 107, 117, 121, 130, 130, 131, 160, 160, 163, 167, 176, 186, 198, 210, 212, 215, 218, 223, 223, 228, 233, 252, 255, 257, 260, 266, 267, 315, 320, 326, 337, 359, 361, 379, 381, 387, 400, 418, 419, 486, 486, 486, 505, 522, 523, 525, 526, 526, 677, 677, 678, 911, 918, 921, 963, 969, 973, 1036, 1038, 1041, 1043, 1047, 1054]}, "(0, 0, ζ)": {"ζ = 0": [0, 0, 0, 44, 67, 67, 89, 89, 100, 100, 116, 127, 128, 131, 131, 157, 157, 167, 167, 169, 196, 196, 211, 211, 217, 217, 219, 223, 234, 238, 252, 252, 259, 259, 266, 310, 319, 328, 328, 329, 329, 350, 379, 379, 400, 400, 413, 417, 486, 486, 488, 495, 511, 511, 525, 525, 677, 678, 678, 810, 910, 910, 916, 923, 962, 962, 1035, 1040, 1040, 1043, 1043, 1046], "ζ = 1/4*": [58, 58, 69, 96, 96, 100, 100, 110, 126, 131, 131, 131, 156, 156, 166, 166, 166, 178, 179, 179, 182, 184, 184, 212, 216, 216, 220, 220, 227, 230, 297, 297, 297, 297, 303, 327, 335, 335, 340, 340, 367, 376, 381, 381, 385, 385, 407, 418, 437, 450, 450, 452, 457, 457, 655, 655, 715, 715, 743, 808, 914, 914, 914, 919, 948, 948, 1030, 1035, 1035, 1038, 1038, 1039], "ζ = 1/2": [96, 96, 96, 96, 104, 104, 111, 111, 111, 111, 132, 132, 157, 157, 163, 163, 163, 163, 184, 184, 184, 184, 186, 186, 204, 204, 204, 204, 239, 239, 341, 341, 341, 341, 355, 355, 357, 357, 357, 357, 390, 390, 390, 390, 395, 395, 410, 410, 418, 418, 421, 421, 421, 421, 725, 725, 725, 725, 785, 785, 914, 914, 925, 925, 925, 925, 1030, 1030, 1032, 1032, 1032, 1032]}}, "density_of_states": {"bin_width_cm-1": 100, "percent_of_modes": [8, 24, 14, 18, 11, 2, 3, 5, 0, 8, 8]}, "mean_frequency_cm-1": 410, "mean_frequency_by_element_cm-1": {"Mo": 274, "O": 456}, "debye_temperature_of_the_mean_frequency_K": 787, "widest_gap_cm-1": 99, "branch_groups": [{"branches": 30, "range_cm-1": [0, 239], "kinetic_energy_percent": {"O": 62, "Mo": 38}}, {"branches": 30, "range_cm-1": [252, 811], "kinetic_energy_percent": {"O": 84, "Mo": 16}}, {"branches": 6, "range_cm-1": [910, 981], "kinetic_energy_percent": {"O": 86, "Mo": 14}}, {"branches": 6, "range_cm-1": [1029, 1054], "kinetic_energy_percent": {"O": 87, "Mo": 13}}], "zero_point_energy_meV_per_atom": 76.3, "vibrational_free_energy_meV_per_atom": {"50 K": 76, "100 K": 74, "200 K": 64, "298 K": 47, "600 K": -39, "1000 K": -207}, "vibrational_entropy_J_per_K_mol_atoms": {"50 K": 1.6, "100 K": 5.4, "200 K": 13.4, "298 K": 19.9, "600 K": 34.1, "1000 K": 46.0}, "isochoric_heat_capacity_J_per_K_mol_atoms": {"50 K": 3.2, "100 K": 8.3, "200 K": 14.6, "298 K": 18.0, "600 K": 22.4, "1000 K": 23.9}, "isochoric_specific_heat_at_298_K_J_per_g_K": 0.499, "mean_on_site_force_constant_N_per_m": {"Mo": 798, "O": 284}, "rms_displacement_along_one_axis_at_298_K_Å": null, "rms_displacement_along_one_axis_at_0_K_Å": null, "rms_displacement_by_axis_at_298_K_Å": null}, "measured": ["Measured on MoO3 (Pnma): Debye temperature 340 K (calorimetric, specific heat).", "Measured on MoO3 (Pnma): heat capacity 19.29 J/(K·mol of atoms) (273 K).", "Measured on MoO3 (Pnma): heat capacity 74.88 J/(mol K) (298.15 K).", "Measured on MoO3 (Pnma): heat capacity 17.92 cal/(mol K) (298 K).", "Measured on MoO3 (α, orthorhombic, Pnma): highest zone-centre phonon 995 cm⁻¹ (powder, Raman-active modes only, Raman scattering).", "Measured on MoO3 (Pnma): highest zone-centre phonon 1004 cm⁻¹ (298 K, b_u Mo-O stretch, infrared).", "Measured on MoO3 (orthorhombic alpha, Pnma): highest zone-centre phonon 996 cm⁻¹ (300 K, micro-Raman).", "Measured on MoO3 (phase not stated): standard entropy 18.6 cal/(mol K) (298 K, nonstoichiometric compound).", "Measured on MoO3 (Pnma): standard entropy 77.82 J/(mol K) (298 K).", "Measured on MoO3 (orthorhombic, Pnma): standard entropy 77.7 J/(mol K) (298 K)."], "ground_state": {"method": "r²SCAN", "program": "dft", "energy_above_hull_meV_per_atom": 45, "magnetic_order": "none"}, "notes_on_the_results": {"notes": ["The zone's boundary is listed only where a wave doubles the cell. The softest mode there has 63% of its kinetic energy on Mo and 37% on O, and moves the atoms mostly perpendicular to c. O moves furthest.", "In the interpolation, a few waves near zero frequency give 15% of the atoms' mass-weighted mean square displacement when warm.", "Every element moves unusually far, at least in one direction, so the interpolation may have made a sound branch too soft. So the displacements are unsettled and may be far off, and the sums at 50 to 200 K are less sure than the rest.", "The remaining notes are on the crystal's structure and ground state.", "The crystal lies 45 meV per atom above another structure of this formula, one from the Materials Project in space group P2_1/c.", "Another structure of this formula, a measured one (COD 9014987) in space group Pnma, lies 17 meV per atom below the crystal."]}, "run_times": {"this_property": ["r²SCAN single point (24 atoms, 96 k-points): 25 s on 4 vCPUs (AMD EPYC).", "r²SCAN single point, 64 runs: from 20 s (24 atoms, 96 k-points) to 95 s (48 atoms, 48 k-points) on 16 vCPUs (AMD EPYC), summing to 61 min.", "r²SCAN DFPT permittivity and Born charges with their ground state (24 atoms, 54 k-points, further k-points of its own for the field's response): 18 s on 16 vCPUs (AMD EPYC).", "phonopy, phonon spectrum and thermal properties from given force constants (24 atoms): 5 s on 4 vCPUs (AMD EPYC).", "phonopy, phonon density of states from given force constants (24 atoms): 3 s on 4 vCPUs (AMD EPYC).", "phonopy, phonon dispersion from given force constants (24 atoms): 1 s on 4 vCPUs (AMD EPYC).", "Together these used 16 vCPU-hours."]}}